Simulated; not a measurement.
{"formula": "Fe4(PO4)3(OH)3", "space_group": "C2/c", "property": "band gap", "method": {"name": "HSE06, without phonons or spin–orbit coupling", "program": "dft", "known_error": "In our tests on 44 magnetic insulators of 3d metals, HSE06 missed the measured gap, mostly an edge of absorption, by 0.7 eV on average, and was usually too wide."}, "notes": ["Excitations within a partly filled d shell can absorb light far below this gap.", "Coordinates of k are in the reciprocal axes of the conventional cell.", "The remaining notes are on the crystal's structure and ground state.", "r²SCAN+U can choose the wrong magnetic order, or give one to a crystal that really has none."], "structure": {"cell": {"a": 19.592, "b": 7.443, "c": 7.459, "beta": 102.51}, "sites": [["Fe", "8f", 0.0768, 0.2234, 0.158], ["Fe", "8f", 0.1692, 0.4871, 0.8562], ["H", "4e", 0, -0.0054, 0.25], ["H", "8f", 0.206, 0.2957, 0.1277], ["P", "4e", 0, 0.6172, 0.25], ["P", "8f", 0.1696, 0.1382, 0.5891], ["O", "4e", 0, 0.1251, 0.25], ["O", "8f", 0.0216, 0.2618, 0.9165], ["O", "8f", 0.0627, 0.4954, 0.2351], ["O", "8f", 0.1142, 0.004, 0.6148], ["O", "8f", 0.1394, 0.2593, 0.421], ["O", "8f", 0.1645, 0.3722, 0.1022], ["O", "8f", 0.1905, 0.26, 0.7581], ["O", "8f", 0.2341, 0.0408, 0.5548]], "relaxed_in": "r²SCAN+U (U = 2.5 eV on Fe)", "starting_structure": "a measured one from the Crystallography Open Database"}, "values": {"band_gap_eV": 3.68, "gap_type": "indirect, but nearly direct", "valence_top_at": "zone-boundary point k = (0.5, 0.5, −0.5)", "conduction_bottom_at": "Γ", "least_direct_gap_eV": 3.7, "least_direct_gap_at": "zone-boundary point k = (0.5, 0.5, −0.5)", "sizes_of_the_largest_moments_within_atomic_spheres_μB": {"Fe": 4.01, "O": 0.1}}, "ground_state": {"method": "r²SCAN+U", "program": "dft", "energy_above_hull_meV_per_atom": 0, "band_gap_eV": 2.61, "magnetic_order": "antiferromagnetic"}, "run_times": {"this_property": ["HSE06 single point with band energies (50 atoms, 15 k-points, bands at 5 k-points, spin-polarised): 75 s on 32 vCPUs (Intel Xeon)."]}}